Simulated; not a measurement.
{"formula": "FeRh4Ir4", "space_group": "I4/mmm", "property": "relaxed structure and formation energy", "method": {"name": "r²SCAN", "program": "our DFT code", "known_error": "On magnetic metals in our tests, it missed measured formation enthalpies by 0.08 eV per atom and volumes by 2% on average. Its competing phases and elements may have used any of our builds. Put on one zero, their energies agreed within 0.13 meV per atom in nine of ten, but about one magnetic run in fifty ended in another state."}, "notes": ["A learned potential took the relaxation's first steps, and DFT finished it. No distortion of lower symmetry was looked for, except any that an order of spins or orbitals brings, so the crystal may be unstable against one.", "The values with spin–orbit coupling rest on a further run, with no atom moved and the spins started along c. All the others leave it out. In our tests on six compounds, our DFT code and VASP differed by 0.01 eV per atom on average in the coupling's effect on the formation energy.", "The hull is built from a list of measured and predicted phases of these elements, in the same method. Most of those were relaxed by a learned potential and then loosely by DFT, which in a few left the potential's cell as it was.", "In our tests the cohesive energies of 22 transition metals missed by 0.4 eV per atom on average, and a compound carries its elements' errors in proportion.", "The states at the Fermi level are averaged over about 0.1 eV.", "The formation energy is relative to ferromagnetic bcc Fe, fcc Rh and fcc Ir.", "Our list of phases has no other structure of this formula, so none was compared.", "r²SCAN puts the magnetic metals Cr, Fe and Co too low in energy beside many of their compounds, so one that has been made can seem unstable, most of all where that element is among its competing phases. In our tests, the formation energies of CoSb, Co₂P, Zr₂Co, HfCo₂, FeGe, FeSi and Cr₃Si lay about 0.1 to 0.2 eV per atom above measured ones, but those of Pt's alloys with Cr or Fe (CrPt₃, FePt, FePt₃ and Fe₃Pt) lay about as far below.", "r²SCAN can give a metal moments that are too large, or that the real one lacks, and can choose the wrong order."], "structure": {"cell": {"a": 8.077, "c": 3.799}, "sites": [["Fe", "2a", 0, 0, 0], ["Rh", "8i", 0.3298, 0, 0], ["Ir", "8h", 0.3347, 0.3347, 0]], "relaxed_in": "r²SCAN", "before_relaxation": {"source": "a calculated one from the Alexandria database", "space_group": "I4/mmm", "cell": {"a": 8.133, "c": 3.83}, "sites": [["Fe", "2a", 0, 0, 0], ["Rh", "8i", 0.3292, 0, 0], ["Ir", "8h", 0.3355, 0.3355, 0]]}}, "values": {"formation_energy_eV_per_atom": -0.052, "energy_above_hull_meV_per_atom": 23, "cohesive_energy_eV_per_atom": 6.15, "band_gap_eV": 0.0, "states_at_fermi_level_per_eV_per_atom": 1.08, "unenhanced_sommerfeld_coefficient_mJ_per_K2_per_mol_of_atoms": 2.53, "density_g_per_cm3": 16.56, "volume_Å3_per_atom": 13.77, "magnetic_order": "ferromagnetic", "kind_of_order_is_decided_in_this_method": true, "net_moment_μB_per_formula_unit": 2.07, "formation_energy_with_spin_orbit_eV_per_atom": -0.063, "band_gap_with_spin_orbit_eV": 0.0, "states_at_fermi_level_with_spin_orbit_per_eV_per_atom": 1.02, "dimensions_of_bonding": 3, "is_polar": false, "nearest_neighbours_Å": {"Fe–Rh": 2.66, "Ir–Ir": 2.67}, "neighbours": {"Fe": "4 Rh at 2.66 Å and 8 Ir at 2.68 Å [cuboctahedron]", "Rh": "1 Fe at 2.66 Å, 6 Ir (4 at 2.68 and 2 at 2.70 Å) and 5 Rh (4 at 2.72 and 1 at 2.75 Å) [cuboctahedron]", "Ir": "4 Ir (2 at 2.67 and 2 at 2.71 Å), 6 Rh (4 at 2.68 and 2 at 2.70 Å) and 2 Fe at 2.68 Å [cuboctahedron]"}, "shortest_distances_of_other_pairs_Å": {"Fe–Fe": 3.8}, "lowest_mixture_of_other_formulas": [{"formula": "RhIr2", "space_group": "Immm", "share_of_atoms": 0.63, "formation_energy_eV_per_atom": -0.027, "structure_is_from": "Alexandria"}, {"formula": "FeRh6Ir", "space_group": "Fm-3m", "share_of_atoms": 0.198, "formation_energy_eV_per_atom": -0.083, "structure_is_by_analogy": true}, {"formula": "FeRh", "space_group": "Pm-3m", "share_of_atoms": 0.173, "formation_energy_eV_per_atom": -0.235, "structure_is_from": "the Materials Project"}], "energy_above_that_mixture_meV_per_atom": 23}, "run_times": {"relaxation_and_ground_state": ["The learned potential PET-OMat, first guess at the structure, which DFT may not use (9 atoms): 10 s on 4 vCPUs (AMD EPYC).", "Our DFT code, r²SCAN single point, 5 runs (9 atoms): from 9 s (375 k-points, light settings) to 30 s (648 k-points, spin-polarised) on 4 vCPUs (AMD EPYC), summing to 85 s.", "Our DFT code, r²SCAN single point, 5 runs (spin-polarised): from 12 s (18 atoms, 192 k-points, light settings) to 53 s (36 atoms, 96 k-points, light settings) on 16 vCPUs (AMD EPYC), summing to 2.0 min.", "Our DFT code, r²SCAN relaxation, 2 runs (spin-polarised): 11 s (9 atoms, 320 k-points, 6 steps) and 20 s (18 atoms, 180 k-points, 4 steps) on 16 vCPUs (AMD EPYC).", "Our DFT code, r²SCAN single point with band energies (9 atoms, 648 k-points, bands at 159 k-points, spin-polarised): 17 s on 16 vCPUs (AMD EPYC).", "Our DFT code, r²SCAN single point with density of states (9 atoms, 192 k-points, 1,536-point k-mesh for the density of states, spin-polarised): 15 s on 16 vCPUs (AMD EPYC).", "Our DFT code, r²SCAN+SOC single point with density of states (9 atoms, 192 k-points, 1,536-point k-mesh for the density of states): 34 s on 16 vCPUs (AMD EPYC).", "Together these used 64 vCPU-minutes."]}}